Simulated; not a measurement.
{"formula": "C5H6N3NaO7", "space_group": "P2_1/m", "property": "surface energy and band edges", "of": {"face": "(1 0 0)", "termination": "Na, with C2H2O2N at 0.53 Å beneath it as cut"}, "method": {"name": "r²SCAN+rVV10 on a slab", "program": "dft"}, "notes": ["The cut parts a slightly buckled plane of atoms, and a face that ends in the whole plane can have very different values.", "The cut breaks 3.2 Na–O (2.34 Å) bonds per nm², for the two new faces together.", "The slab is bare and stoichiometric. A learned potential (PET-OMat) chose its cut and starting positions, from which r²SCAN+rVV10 relaxed it.", "The remaining notes are on the crystal's structure and ground state.", "The gap in r²SCAN+rVV10 is typically 20 to 30% too narrow, by our tests."], "caution": "Some of these results are doubtful; see the notes after them.", "structure": {"cell": {"a": 3.493, "b": 13.997, "c": 8.88, "beta": 103.92}, "sites": [["Na", "2e", 0.0243, 0.25, 0.3265], ["C", "2e", 0.3023, 0.25, 0.7515], ["C", "4f", 0.194, 0.1689, 0.9878], ["C", "4f", 0.2605, 0.1647, 0.8403], ["O", "2e", 0.3603, 0.25, 0.6191], ["O", "4f", 0.1902, 0.0017, 0.8471], ["O", "4f", 0.4271, 0.6428, 0.6109], ["O", "4f", 0.4175, 0.061, 0.662], ["N", "2e", 0.1612, 0.25, 0.0629], ["N", "4f", 0.2899, 0.0707, 0.7796], ["H", "4f", 0.1724, 0.1027, 0.0484], ["H", "4f", 0.4594, 0.6477, 0.5055], ["H", "4f", 0.419, 0.5748, 0.6311]], "relaxed_in": "r²SCAN+rVV10", "starting_structure": "a measured one from the Crystallography Open Database", "slab": {"atoms": 176, "thickness_A": 13.6, "surface_cell": {"a": 8.88, "b": 14.0, "gamma": 90.0}}}, "values": {"surface_energy_J_per_m2": null, "ionisation_energy_eV": null, "electron_affinity_eV": null}, "ground_state": {"method": "r²SCAN+rVV10", "program": "dft", "energy_above_hull_meV_per_atom": 450, "magnetic_order": "none"}, "notes_on_the_results": {"notes": ["More than 3.5 Å below the face, neighbouring atoms move 0.5 Å against each other as the slab relaxes, so it may no longer be a piece of this crystal. So its figures are unreliable, and none is given as a value.", "The remaining notes are on the crystal's structure and ground state.", "Its volume ends 8% smaller than in the measured structure from which it began. The calculation leaves out thermal and zero-point expansion."], "on_the_method": {"known_error": "None applies, since it gives no value."}}, "run_times": {"this_property": ["The learned potential PET-OMat, first guess at the structure, which DFT may not use (44 atoms): 18 s on 4 vCPUs (AMD EPYC).", "The learned potential PET-OMat, screening and relaxations of candidate slabs, 5 runs: from 10 s (at most 128 atoms) to 29 min (at most 200 atoms, 10 faces) on 16 vCPUs (AMD EPYC), summing to 55 min.", "r²SCAN+rVV10 relaxation in a fixed cell, 7 runs (cell with vacuum): from 33 s (88 atoms, 5 k-points, 9 steps) to 2.7 min (176 atoms, 4 k-points, 18 steps) on 16 vCPUs (AMD EPYC), summing to 13 min.", "r²SCAN+rVV10 single point, 13 runs: from 8 s (44 atoms, 48 k-points) to 95 s (264 atoms, 6 k-points, cell with vacuum) on 16 vCPUs (AMD EPYC), summing to 7.8 min.", "r²SCAN+rVV10 single point with band energies, 5 runs: from 8 s (44 atoms, 20 k-points, bands at 1 k-point) to 2.9 min (264 atoms, 6 k-points, bands at 14 k-points, cell with vacuum) on 16 vCPUs (AMD EPYC), summing to 6.5 min.", "HSE06 single point with band energies (44 atoms, 24 k-points, bands at 3 k-points): 35 s on 16 vCPUs (AMD EPYC).", "HSE06 single point, 3 runs (cell with vacuum): from 74 s (88 atoms, 4 k-points) to 2.0 min (176 atoms, 2 k-points) on 16 vCPUs (AMD EPYC), summing to 5.2 min.", "Together these used 24 vCPU-hours.", "These runs were for 4 cuts of its faces together."]}}